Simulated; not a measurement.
{"formula": "NbC", "space_group": "P6_3/mmc", "property": "Bader charges", "method": {"name": "r²SCAN, with Bader's analysis of the density", "program": "our DFT code", "known_error": "In our tests on over 100 crystals, our DFT code's and VASP's mean charges of an element differed by 0.01 e in the median, and by about 0.3 e at most, in perchlorates, where our DFT code's match a calculation with all the electrons."}, "notes": ["Sites are numbered by element in the order of the structure's list, and are given only where an element's atoms differ by 0.05 e or more.", "A Bader charge is not an oxidation state: in a salt it's usually smaller, and in an alloy it also counts how the atoms share the space.", "Our own script averages the atoms' charges, and gives any maximum of the density on a bond between two like atoms of a non-metal or metalloid to those atoms.", "Electrons between the atoms, as in an electride, count as an atom's unless the density has a maximum there."], "caution": "The crystal's structure or ground state is in some doubt; see the notes after the results.", "values": {"mean_charges_e": {"Nb": 1.81, "C": -1.81}, "charges_of_unlike_sites_e": {"Nb1": 1.68, "Nb2": 1.88}, "mean_basin_volumes_Å3": {"Nb": 11.0, "C": 11.5}}, "structure": {"cell": {"a": 3.152, "c": 15.662}, "sites": [["Nb", "2b", 0, 0, 0.25], ["Nb", "4f", "1/3", "2/3", 0.0838], ["C", "2a", 0, 0, 0], ["C", "4f", "1/3", "2/3", 0.6646]], "relaxed_in": "r²SCAN", "starting_structure": "a calculated one from the Open Quantum Materials Database"}, "ground_state": {"method": "r²SCAN", "program": "our DFT code", "energy_above_hull_meV_per_atom": 22, "magnetic_order": "none"}, "notes_on_the_results": {"notes": ["The remaining notes are on the crystal's structure and ground state.", "Another structure of this formula, a measured one (COD 9008682) in space group Fm-3m, lies 17 meV per atom below the crystal."]}, "run_times": {"this_property": ["Our DFT code, r²SCAN single point with Bader charges (12 atoms, 1,024 k-points): 20 s on 4 vCPUs (AMD EPYC)."]}}